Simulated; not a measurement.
{"formula": "CoP2", "space_group": "P2_1/c", "property": "the gap in a hybrid that is tuned to an exact condition in this crystal", "method": {"name": "an optimally tuned hybrid, starting from the crystal as relaxed in r²SCAN", "program": "Our DFT code; Quantum ESPRESSO 7.5 and the patched development version 8.0dev_s227 for the tuning; Wannier90 4.0.3", "run_in": "an optimally tuned hybrid", "in_general": "It is a PBE-based variant of Wing et al.'s hybrid (arXiv:2012.03278). Exact exchange has a share 1/ε∞ at long range. At short range it is tuned until removing an electron from a valence Wannier function costs its level's depth. Elements beyond Ni bring spin–orbit coupling. On 16 simple solids' measured cells, ours missed measured gaps by 0.13 eV on average, 0.4 at worst, allowing for omitted zero-point motion. Quantum ESPRESSO gives the energies, Wannier90 the function, pydefect the images' term and our DFT code the bands. Our own scripts find the share and the function's level and spread, and take spin–orbit coupling and off-mesh edges from a simpler hybrid.", "caveats": ["If this gap lies between the filled and the empty d levels of Co, a hybrid may overstate it, since in pyrite HSE06 sets such levels over 1 eV farther apart than GW does (Zhang and Jiang, 2021, Front. Chem. 9, 747972).", "With r²SCAN's permittivity in place of a hybrid's, this version's gaps lay 0.1 eV under the published method's on average in 16 solids, and 0.3 eV under at most."]}, "notes": ["The crystal as relaxed in r²SCAN was calculated, with no atom moved, in a hybrid based on PBE whose share of exact exchange changes smoothly with the distance between electrons, from one value to another, and is half-way at 1.3 Å. That distance, set by a range parameter of 0.2 per bohr, is held fixed. Quantum ESPRESSO and Wannier90 tuned the share, and our DFT code gave the bands.", "If this gap lies between the filled and the empty d levels of Co, a hybrid may overstate it, since in pyrite HSE06 sets such levels over 1 eV farther apart than GW does (Zhang and Jiang, 2021, Front. Chem. 9, 747972)."], "structure": {"cell": {"a": 5.519, "b": 5.523, "c": 5.586, "beta": 114.34}, "sites": [["Co", "4e", 0.2279, 0.0019, 0.2123], ["P", "4e", 0.1607, 0.1279, 0.8187], ["P", "4e", 0.3424, 0.6262, 0.1327]], "relaxed_in": "r²SCAN", "starting_structure": "a measured one from the Crystallography Open Database"}, "values": {"band_gap_by_the_optimally_tuned_hybrid_in_eV": 0.7, "excess_of_the_least_direct_gap_over_the_band_gap_by_the_optimally_tuned_hybrid_in_eV": 0, "tuned_share_of_exact_exchange_at_short_range_in_%": 9.9, "spread_of_the_Wannier_function_that_it's_tuned_on_in_Å²": 3.97}, "notes_on_the_results": {"notes": ["At long range the share is 4.7%, the inverse of the electronic permittivity, which by perturbation theory in r²SCAN is 21.1, the mean of the principal values 20.4, 20.6 and 22.4.", "The share at short range was tuned on a Wannier function of the topmost isolated valence bands (7.5 per formula unit). Of the functions nearest to P, which make up 66% of the levels near the valence top, it had the highest mean level in a first trial. Its centre is 0.46 Å from P, and its spread is 3.97 Å². The functions nearest to Co make up 34%, and tuning on one of them could move the gap by a few tenths of an eV or more.", "In exact theory, taking an electron out of the highest filled level costs just that level's depth. A solid's bands are too spread out to show whether a hybrid obeys this, so it is asked of the function. In a cell of 72 atoms, with 0.10 eV added for the hole's periodic images, taking the electron out cost 0.05 eV more than the depth at a share of 7%, and 0.21 eV less than the depth at a share of 22%. A straight line through those gives the tuned share, 9.9%. An error of a tenth in the images' term would move that by 0.6 points.", "Band gap in the tuned hybrid, without spin–orbit coupling: 0.70 eV, direct, at the zone-boundary point k = (0.5, 0, 0). Here k is in the reciprocal axes of the conventional cell."]}, "run_times": {"this_calculation": ["Our DFT code, r²SCAN DFPT permittivity and Born charges with their ground state (12 atoms, 252 k-points, 252-point k-mesh for the density and further k-points of its own for the field's response): 63 s on 16 vCPUs (Intel Xeon).", "pydefect, image-charge correction: 1 s on 4 vCPUs (AMD EPYC).", "Our DFT code, PBE-based global hybrid single point (12 atoms, 90 k-points): 48 s on 16 vCPUs (AMD EPYC).", "Our DFT code, PBE-based global hybrid single point with band energies (12 atoms, 90 k-points, bands at 12 k-points): 4.4 min on 16 vCPUs (Intel Xeon).", "Our DFT code, range-separated hybrid single point (12 atoms, 90 k-points): 39 s on 16 vCPUs (AMD EPYC)."]}}